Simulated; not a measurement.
{"formula": "WNi5Rh6", "space_group": "C2/m", "property": "plasma frequency and Fermi velocity", "method": {"name": "r²SCAN", "program": "The DFT code and BoltzTraP2 26.3.1", "known_error": "In our tests on 28 metals, its plasma frequencies missed the measured ones by 13% in the median and were mostly too high, most of all in the magnets Fe and FeSn, at 1.7 and 2.6 times the measured."}, "notes": ["BoltzTraP2 interpolated the bands from 7958 irreducible k-points. The sums over the Fermi surface are at 300 K, without spin–orbit coupling. The plasma frequency is Drude's, unscreened. All electrons are taken to have one mean free path λ, which isn't calculated. Correlations that make electrons heavier are left out.", "These are the figures of the magnetic order that is given, and can change much with that order.", "The remaining notes are on the crystal's structure and ground state.", "r²SCAN can give a metal moments that are too large, or that the real one lacks, and can choose the wrong order."], "structure": {"cell": {"a": 12.848, "b": 5.334, "c": 4.47, "beta": 92.87}, "sites": [["W", "2a", 0, 0, 0], ["Ni", "2b", 0, 0.5, 0], ["Ni", "4i", 0.1651, 0, 0.6586], ["Ni", "4i", 0.3327, 0, 0.3356], ["Rh", "4h", 0, 0.2546, 0.5], ["Rh", "8j", 0.1667, 0.252, 0.1622]], "relaxed_in": "r²SCAN", "starting_structure": "a calculated one from the Alexandria database"}, "values": {"plasma_frequency_eV": 4.4, "rms_fermi_velocity_1e5_m_per_s": 2.98, "resistivity_times_mean_free_path_1e-16_ohm_m2": 8.46, "lowest_plasma_frequency_eV": 3.76, "highest_plasma_frequency_eV": 4.95, "resistivity_times_mean_free_path_along_best_axis_1e-16_ohm_m2": 6.73, "resistivity_times_mean_free_path_along_worst_axis_1e-16_ohm_m2": 11.3, "spin_polarisation_of_current_percent": 0}, "ground_state": {"method": "r²SCAN", "program": "dft", "energy_above_hull_meV_per_atom": 79, "magnetic_order": "ferromagnetic"}, "notes_on_the_results": {"notes": ["The plasma frequency is 4.95 eV along b, 4.42 at 4° from c and 3.76 at 4° from the normal to the bc plane, with a root mean square of 4.40.", "The resistivity times λ is 6.73 × 10⁻¹⁶ Ω m² along b, 8.48 along c and 11.3 normal to the bc plane, with a harmonic mean of 8.46.", "The mean plasma frequency is 3.11 eV for the majority spin and 3.12 eV for the minority spin, which add in squares. In these sums the two spins have 0.35 and 0.71 states per eV and atom, with root-mean-square velocities of 3.67 and 2.58 × 10⁵ m/s. With one relaxation time, the current's spin polarisation is 0%."]}, "run_times": {"this_property": ["r²SCAN single point with band energies, 41 runs (12 atoms, 540 k-points, spin-polarised): from 39 s (bands at 139 k-points) to 1.9 min (bands at 346 k-points) on 16 vCPUs, summing to 55 min.", "BoltzTraP2, band interpolation and Boltzmann transport, 4 runs (12 atoms): from 6 s (23 bands, 139 irreducible k-points) to 45 s (24 bands, 2,807 irreducible k-points) on 4 vCPUs (AMD EPYC), summing to 72 s.", "BoltzTraP2, band interpolation and Boltzmann transport (12 atoms, 24 bands, 7,958 irreducible k-points): 3.0 min on 32 vCPUs (AMD EPYC).", "Together these used 16 vCPU-hours."]}}